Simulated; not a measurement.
{"formula": "Ba2GaNbO6", "space_group": "Fm-3m", "property": "point defect", "of": {"defect": "K on Ba's site"}, "method": {"name": "r²SCAN supercell at one k-point, searched from several starting structures in PBEsol, corrected for its size, and set against HSE06's band edges", "program": "VASP 6.6.1, with our DFT code for the band edges and the permittivity, and pydefect 0.10.1 for the correction", "known_error": "Twenty-four acceptors' levels were 0.26 eV from measured ones on average, and mostly too deep, and localised holes were up to 0.8 eV too deep; formation energies were 0.5 eV off for Schottky and Frenkel pairs, nearly all in halides, and a like calculation of neutral oxygen vacancies was 0.8 eV off."}, "notes": ["Charges from +1 to −1 were calculated, in a supercell of 60 atoms whose images lie 9.9 Å apart. There, at one mean-value k-point, away from Γ, VASP relaxed nine defect structures with PBEsol, and then, with r²SCAN, the best at each charge that the defect held. A relaxation stops, often at its first step in the second functional, once it is predicted to gain under 4 meV more in the first or 8 meV in the second, and that gain is counted. One that runs out of steps may have up to 50 meV left. The size correction (after Kumagai and Oba) uses a static permittivity of 33.", "The remaining notes are on the crystal's structure and ground state.", "In a wide-gap oxide of Ti, V, Nb, Ta, Mo or W, the gap in r²SCAN is typically 0 to 15% below the measured edge of absorption, by our tests."], "caution": "Some of these results are doubtful; see the notes after them.", "values": {"host_band_gap_eV": 4.81, "stable_charges": [1, 0, -1], "transition_levels": [{"charges": "+1/0", "above_valence_band_eV": null, "below_conduction_band_eV": null}, {"charges": "0/-1", "above_valence_band_eV": 0.51, "below_conduction_band_eV": 4.3, "kind": "hole localised at the defect"}], "formation_energy_with_fermi_level_at_valence_band_top_eV": {"+1": 1.86, "0": 1.91, "-1": 2.42}, "formation_energy_with_fermi_level_in_mid_gap_eV": 0.01, "growth_for_these_energies": {"favours_the_defect": "most", "chemical_potentials_from_elements_at_0_K_eV": {"K": -2.2, "Ba": -5.21}, "in_equilibrium_with": ["O₂ gas at 1000 K and 1 bar", "solid Ba₅Nb₄O₁₅ from the Materials Project", "solid BaGa₂O₄ (structure by analogy)", "solid KGaO₂ from the Materials Project"]}, "unpaired_electrons": {"+1": 0, "0": 1, "-1": 0}, "capture_of_a_carrier": {"charge_before": 0, "captures": "electron", "zero_phonon_line_eV": 4.3, "relaxation_energy_eV": 0.95, "mean_phonon_energy_meV": 53, "huang_rhys_factor": 18.0, "classical_barrier_to_nonradiative_capture_eV": 2.95, "emission_peak_if_radiative_eV": 3.35, "emission_width_at_300_K_eV": 0.6}}, "structure": {"cell": {"a": 8.064}, "sites": [["Ba", "8c", 0.25, 0.25, 0.25], ["Ga", "4a", 0, 0, 0], ["Nb", "4b", 0.5, 0.5, 0.5], ["O", "24e", 0.2516, 0, 0]], "relaxed_in": "r²SCAN", "starting_structure": "a calculated one from the Alexandria database"}, "ground_state": {"method": "r²SCAN", "program": "our DFT code", "energy_above_hull_meV_per_atom": 0, "magnetic_order": "none"}, "notes_on_the_results": {"notes": ["Aligned by the mean electrostatic potential, HSE06's valence-band top lies 0.77 eV below r²SCAN's, and its conduction-band bottom 0.34 eV above r²SCAN's, whose gap is 3.70 eV with the supercell's settings. Unless it is said below, a deep level stays put while those edges move, so its depth changes by that edge's shift.", "The level (+1/0) isn't settled, since if the localised hole comes out too deep, it comes out too near the valence band. The crossing (+1/−1) doesn't depend on that, and lies 0.28 eV above the valence-band top. At the level (0/−1) the hole is localised on a single O (one with 3 Ba, 1 Ga, 1 K and 1 Nb neighbours). Its energy is taken from the orbital that it empties, in the distorted cell with that orbital filled, since r²SCAN would spread it out, and moves with the valence-band top from r²SCAN to HSE06.", "At a charge of −1, it has 12 O at 2.88 Å, 4 Nb at 3.45 Å and 4 Ga at 3.48 Å, where Ba had 12 O at 2.85 Å, 4 Ga at 3.49 Å and 4 Nb at 3.49 Å. At a charge of +1, it has 11 O at 2.56 to 2.95 Å, where Ba had 12 O at 2.85 Å (of which 1 O is now 3.13 Å away), and 2 O atoms have moved 0.6 to 0.7 Å towards the defect's site, and two O have formed a bond of 1.55 Å. At a charge of 0 the defect has the localised hole. 63% of its orbital is on one O. The O's bond to Nb, of 1.99 Å, lengthens by 0.20 Å, its bond to Ga, of 2.01 Å, lengthens by 0.01 Å, its 3 bonds to Ba, of 2.83 Å, lengthen by between 0.01 and 0.08 Å, and its bond to K, of 2.88 Å, shortens by 0.01 Å.", "At a charge of 0 the defect can capture an electron from the conduction-band bottom, which frees 4.30 eV. The atoms then move, by 1.9 amu^½ Å in mass-weighted distance, and give 0.95 eV to phonons, so the emission peaks at 3.35 eV. Of that relaxation, 0.40 eV is the correction for the cell's size, mostly for the ions' polarisation beyond it. The motion and its forces are only those within the cell. By the forces that set off that motion, the phonons' mean energy is 53 meV, and so the Huang–Rhys factor is 18. That makes the band 0.53 eV wide at half its height in the cold, and 0.60 eV at 300 K. The two states' parabolas cross 2.9 eV up, which is the classical barrier to capture without light. Any error in HSE06's gap passes into these energies. Stiff modes rule the phonons' mean energy, so the Huang–Rhys factor is a lower bound. The electron is taken from its band's edge, though by this method it first traps itself in this crystal, by 0.55 eV, which would lower the zero-phonon line by as much. In our tests in GaN, this method's emission peaks were 0.15 to 0.9 eV too low.", "By this method a hole also traps itself in the perfect crystal, by 0.32 eV, so no more than the rest of its depth binds it to the defect.", "These numbers aren't settled, and are only for information. Counted from the valence-band top, the runs put the level (+1/0) at 0.05 eV.", "O₂ is taken as no richer than at 1000 K and 1 bar, and all else is at 0 K. With the Fermi level less than 2.39 eV below the conduction-band bottom its energy is below zero, so it would form until it had pushed the Fermi level back.", "The charge 0 is stable by only 0.23 eV, which is within this method's error, so it may not be stable at all. This K has no valence electron left to give once the defect's charge is −1, so at +1 the further holes are on the host's atoms. Only the nearest neighbours are listed, so longer bonds may be left out. In such a compound of Nb, HSE06's gap may be too wide as well as too narrow, and the levels' depths err with it. The edges' error also passes into the formation energies of charged states, and of those with a shallow or localised carrier."]}, "run_times": {"this_property": ["Our DFT code, r²SCAN single point (10 atoms, 4×4×4 k-mesh): 5 s on 4 vCPUs (Intel Xeon).", "Our DFT code, HSE06 single point with band energies (10 atoms, 4×4×4 k-mesh, bands at 1 k-point): 11 s on 16 vCPUs (AMD EPYC).", "Our DFT code, r²SCAN single point with band energies (10 atoms, 5×5×5 k-mesh, bands at 4 k-points): 5 s on 4 vCPUs (Intel Xeon).", "Our DFT code, r²SCAN DFPT Γ-point phonons, permittivity and Born charges with their ground state (10 atoms, 4×4×4 k-mesh, further k-points of its own for the field's response): 54 s on 4 vCPUs (Intel Xeon).", "pydefect, finite-size charge corrections, 12 runs: 3 to 4 s each on 4 vCPUs (AMD EPYC), summing to 37 s.", "Its runs, timed or not, include those on the perfect crystal, and any on an element, but not those behind its hull of competing phases."]}}